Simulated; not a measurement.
{"formula": "Ca2CoSi2O7", "space_group": "P-42_1m", "property": "refractive index and optical absorption", "method": {"name": "r²SCAN+U by independent particles, moved to HSE06's gap, without excitons, local fields, phonons or spin–orbit coupling", "program": "dft", "known_error": "We have no test on magnets, and in our tests on 54 other crystals with direct gaps over 1.2 eV, it missed the refractive index measured below the gap by 3% on average."}, "notes": ["In a magnet one shift for all transitions is crude, and those within an ion's own shell, which colour many such crystals, are missing.", "The onsets share the error of HSE06's gap. In our tests on 44 magnetic insulators of 3d metals, HSE06 missed the measured gap, mostly an edge of absorption, by 0.7 eV on average, and was usually too wide.", "The remaining notes are on the crystal's structure and ground state.", "In our tests on oxides, the gap in r²SCAN with a U missed measured ones by 0.5 eV on average, and was about as often too wide as too narrow.", "r²SCAN+U can choose the wrong magnetic order, or give one to a crystal that really has none."], "structure": {"cell": {"a": 7.832, "c": 5.003}, "sites": [["Ca", "4e", 0.1692, 0.6692, 0.4992], ["Co", "2a", 0, 0, 0], ["Si", "4e", 0.3592, 0.8592, 0.0699], ["O", "2c", 0, 0.5, 0.8147], ["O", "4e", 0.3571, 0.8571, 0.7506], ["O", "8f", 0.0817, 0.1863, 0.7755]], "relaxed_in": "r²SCAN+U (U = 2.3 eV on Co)", "starting_structure": "a calculated one from the Materials Project"}, "values": {"refractive_index_at_long_wavelengths": 1.69, "electronic_permittivity": 2.86, "refractive_index_at_589_nm": 1.71, "birefringence_at_long_wavelengths": 0.001, "birefringence_at_589_nm": 0.003, "abbe_number": 53, "onset_of_direct_absorption_at_1_per_μm_eV": 5.09, "onset_above_band_gap_eV": 0.62, "onset_of_direct_absorption_at_10_per_μm_eV": 6.18, "direct_absorption_at_589_nm_per_μm": 0, "efficiency_of_an_ideal_solar_cell_0.5_μm_thick_by_direct_absorption_percent": 0.0}, "measured": ["Measured: refractive index 1.6764 (at 589 nm, greatest principal value)."], "ground_state": {"method": "r²SCAN+U", "program": "dft", "energy_above_hull_meV_per_atom": 15, "magnetic_order": "antiferromagnetic"}, "notes_on_the_results": {"notes": ["Every transition is moved up by 0.80 eV, which makes the least direct gap 4.54 eV, as in HSE06. The band gap in HSE06 is 4.47 eV, and without phonons nothing is absorbed between the two.", "The transition across r²SCAN+U's least direct gap, at Γ, is forbidden or nearly so: its Kane energy 2|p|²/m is under 0.01 eV. The first transition at that point whose mean Kane energy is 1 eV or more lies 2.06 eV higher.", "Direct absorption that is under 1 per μm, but can still matter in a thick piece, begins at the least direct gap of 4.54 eV.", "Some polarisation reaches 1 per μm at 5.08 eV, and each has done so by 5.34 eV. But they don't all reach it at once until 5.71 eV. By axis, it is first reached at 5.08 eV across c and 5.33 eV along c.", "Up to 12 eV, the mean ε₂, smoothed, has peaks of 0.21 at 5.2 eV, 0.52 at 6.2 eV and 3.6 at 9.5 eV."]}, "run_times": {"this_property": ["HSE06 single point (24 atoms, 16 k-points, spin-polarised): 61 s on 16 vCPUs (AMD EPYC).", "r²SCAN+U single point with independent-particle optics, 2 runs (24 atoms, 128 k-points, spin-polarised): 67 s (1 k-point for the optics, 71 empty bands) and 12 min (98 empty bands) on 16 vCPUs (AMD EPYC).", "Together these used 3.8 vCPU-hours."]}}